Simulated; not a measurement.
{"series": "A molecule breaks one of a surface atom's bonds (the proton's relay: none; the surface: α-cristobalite SiO₂(101) with 4.9 F per nm²; the site: 1; the bond: to *O (a back bond); the atom's end groups: F₂; the atom's bonds to the solid: 2; the earlier steps: 1 × HF)", "what_changes": "the etchant", "about": "These values are gathered from the members' own records, and the series may have further members that aren't given here. A pair of members is compared in the methods that have both. The methods disagree on it if two put it in opposite orders, each by more than any stated margin, and it's otherwise too close to tell if one is within that margin. Signs are counted likewise. A percentage is null where the mean size is within the margin. Agreement between methods doesn't show that they're right.", "quantities": [{"quantity": "the barrier from the lowest earlier minimum on the surface to the saddle, in eV", "methods_and_checks": [{"for": ["CF₄", "CHF₃", "CH₃F", "COF₂", "ClF₃", "Cl₂", "HCl", "HF", "H₂O", "NF₃"], "about": "Plane-wave PAW DFT on slabs in VASP 6.6.1, with no zero-point terms. A learned potential proposed the structures, r²SCAN+rVV10 converged them, and any other method is a single point on those. Where 17 saddles from the same search were set against experiments, mostly for small molecules on silicon and metals, r²SCAN+rVV10's energy from the gas was off by 0.38 eV on average (70% of their mean size), and too low in 16. Against seven measured activation energies of eliminations from silanes, halodisilanes and germanes in the gas, r²SCAN+rVV10 with zero-point terms was off by 0.18 eV on average (8%), and missed our mark on the changes between like reactions (0.28 eV off, or about 100% of their mean size). On those molecules ωB97M-V (7%) and CCSD(T) (5%) met our marks. The highest step of one atom's removal didn't predict the measured activation energies of eight whole etches of Si and SiO₂, and missed our mark. Three of those, all by halogens or their atoms, had a stage for which no path to a stable product was found, and the other five were off by 0.8 eV on average (about 80%). These checks, and any counts of repeated searches, are from calculations in our DFT code, another code. The quickest 26 of 28 steps that were searched afresh in both codes had the same sort of outcome, though in one a search found only a part of the path. Their r²SCAN+rVV10 barriers and other energies differed by a mean 0.018 eV (under 2%), and by at most 0.05 eV but for two reaction energies (0.13 and 0.28 eV), whose searches probably found different products. The other 2 weren't compared. RPBE has no dispersion term, so can put a state that dispersion binds, as it does a large adsorbed molecule, far too high. The methods' agreement is therefore also counted without it. A value “on a cluster” is a hybrid's on the slab, corrected to the named method on a cluster that is cut from it, and so isn't independent of that hybrid's."}, {"for": ["FNO"], "about": "Plane-wave PAW DFT on slabs in VASP 6.6.1, with no zero-point terms. A learned potential proposed the structures, r²SCAN+rVV10 converged them, and any other method is a single point on those. Where 17 saddles from the same search were set against experiments, mostly for small molecules on silicon and metals, r²SCAN+rVV10's energy from the gas was off by 0.38 eV on average (70% of their mean size), and too low in 16. Against seven measured activation energies of eliminations from silanes, halodisilanes and germanes in the gas, r²SCAN+rVV10 with zero-point terms was off by 0.18 eV on average (8%), and missed our mark on the changes between like reactions (0.28 eV off, or about 100% of their mean size). On those molecules ωB97M-V (7%) and CCSD(T) (5%) met our marks. The highest step of one atom's removal didn't predict the measured activation energies of eight whole etches of Si and SiO₂, and missed our mark. Three of those, all by halogens or their atoms, had a stage for which no path to a stable product was found, and the other five were off by 0.8 eV on average (about 80%). These checks, and any counts of repeated searches, are from calculations in our DFT code, another code. The quickest 26 of 28 steps that were searched afresh in both codes had the same sort of outcome, though in one a search found only a part of the path. Their r²SCAN+rVV10 barriers and other energies differed by a mean 0.018 eV (under 2%), and by at most 0.05 eV but for two reaction energies (0.13 and 0.28 eV), whose searches probably found different products. The other 2 weren't compared. RPBE has no dispersion term, so can put a state that dispersion binds, as it does a large adsorbed molecule, far too high. The methods' agreement is therefore also counted without it."}], "members": [{"member": "CF₄", "r²SCAN+rVV10": 3.26, "CCSD(T) on a cluster": 3.72, "HSE06-D3(BJ)": 3.63, "rev-vdW-DF2": 3.16, "RPBE": 3.63, "ωB97M-V on a cluster": 3.53}, {"member": "CHF₃", "r²SCAN+rVV10": 2.66, "CCSD(T) on a cluster": 2.99, "HSE06-D3(BJ)": 2.92, "rev-vdW-DF2": 2.56, "RPBE": 2.97, "ωB97M-V on a cluster": 2.84}, {"member": "CH₃F", "r²SCAN+rVV10": 2.58, "CCSD(T) on a cluster": 2.89, "HSE06-D3(BJ)": 2.84, "rev-vdW-DF2": 2.46, "RPBE": 2.86, "ωB97M-V on a cluster": 2.75}, {"member": "COF₂", "r²SCAN+rVV10": 1.79, "CCSD(T) on a cluster": 2.17, "HSE06-D3(BJ)": 2.1, "rev-vdW-DF2": 1.73, "RPBE": 2.24, "ωB97M-V on a cluster": 2.05}, {"member": "ClF₃", "note": "Its own record lists a doubt.", "r²SCAN+rVV10": 0.78, "CCSD(T) on a cluster": 1.07, "HSE06-D3(BJ)": 1.02, "rev-vdW-DF2": 0.77, "RPBE": 1.3, "ωB97M-V on a cluster": 1.04}, {"member": "Cl₂", "note": "Its own record lists a doubt.", "r²SCAN+rVV10": 2.69, "CCSD(T) on a cluster": 3.34, "HSE06-D3(BJ)": 2.99, "rev-vdW-DF2": 2.43, "RPBE": 2.51, "ωB97M-V on a cluster": 3.36}, {"member": "FNO", "note": "Its own record lists a doubt.", "r²SCAN+rVV10": 0.4, "HSE06-D3(BJ)": 0.62, "rev-vdW-DF2": 0.44, "RPBE": 0.81}, {"member": "HCl", "r²SCAN+rVV10": 1.4, "CCSD(T) on a cluster": 1.7, "HSE06-D3(BJ)": 1.47, "rev-vdW-DF2": 1.33, "RPBE": 1.53, "ωB97M-V on a cluster": 1.57}, {"member": "HF", "r²SCAN+rVV10": 1.07, "CCSD(T) on a cluster": 1.28, "HSE06-D3(BJ)": 1.15, "rev-vdW-DF2": 1.01, "RPBE": 1.19, "ωB97M-V on a cluster": 1.16}, {"member": "H₂O", "note": "Its own record lists a doubt.", "r²SCAN+rVV10": 1.14, "CCSD(T) on a cluster": 1.34, "HSE06-D3(BJ)": 1.18, "rev-vdW-DF2": 1.07, "RPBE": 1.26, "ωB97M-V on a cluster": 1.23}, {"member": "NF₃", "note": "Its own record lists a doubt.", "r²SCAN+rVV10": 1.92, "HSE06-D3(BJ)": 2.49, "rev-vdW-DF2": 1.8, "RPBE": 1.99}], "agreement": {"margin": 0.03, "all methods but CCSD(T) on a cluster and RPBE and ωB97M-V on a cluster": {"on_each_member's_sign": {"agree": 11, "disagree": 0}, "on_each_pair's_order": {"agree": 52, "disagree": 1, "too_close_to_tell": 2}}, "all methods": {"on_each_member's_sign": {"agree": 11, "disagree": 0}, "on_each_pair's_order": {"agree": 49, "disagree": 5, "too_close_to_tell": 1}}, "HSE06-D3(BJ) against r²SCAN+rVV10": {"on_each_member's_sign": {"agree": 11, "disagree": 0}, "on_each_pair's_order": {"agree": 53, "disagree": 0, "too_close_to_tell": 2}, "mean_difference": 0.247, "mean_absolute_difference_as_percent_of_the_mean_size": 13.8, "mean_absolute_difference_in_changes_between_members_as_percent_of_their_mean_size": 15.7}, "rev-vdW-DF2 against r²SCAN+rVV10": {"on_each_member's_sign": {"agree": 11, "disagree": 0}, "on_each_pair's_order": {"agree": 53, "disagree": 0, "too_close_to_tell": 2}, "mean_difference": -0.0845, "mean_absolute_difference_as_percent_of_the_mean_size": 5.1, "mean_absolute_difference_in_changes_between_members_as_percent_of_their_mean_size": 7.4}, "RPBE against r²SCAN+rVV10": {"on_each_member's_sign": {"agree": 11, "disagree": 0}, "on_each_pair's_order": {"agree": 50, "disagree": 4, "too_close_to_tell": 1}, "mean_difference": 0.236, "mean_absolute_difference_as_percent_of_the_mean_size": 15.0, "mean_absolute_difference_in_changes_between_members_as_percent_of_their_mean_size": 21.8}, "CCSD(T) on a cluster against r²SCAN+rVV10": {"on_each_member's_sign": {"agree": 9, "disagree": 0}, "on_each_pair's_order": {"agree": 35, "disagree": 0, "too_close_to_tell": 1}, "mean_difference": 0.348, "mean_absolute_difference_as_percent_of_the_mean_size": 18.0, "mean_absolute_difference_in_changes_between_members_as_percent_of_their_mean_size": 14.5}, "ωB97M-V on a cluster against r²SCAN+rVV10": {"on_each_member's_sign": {"agree": 9, "disagree": 0}, "on_each_pair's_order": {"agree": 35, "disagree": 0, "too_close_to_tell": 1}, "mean_difference": 0.24, "mean_absolute_difference_as_percent_of_the_mean_size": 12.4, "mean_absolute_difference_in_changes_between_members_as_percent_of_their_mean_size": 16.5}}}, {"quantity": "the largest rise on the whole way from the reactants to the products, any desorption included, in eV", "methods_and_checks": [{"for": ["CF₄", "CHF₃", "CH₃F", "COF₂", "ClF₃", "Cl₂", "HCl", "HF", "H₂O", "NF₃"], "about": "Plane-wave PAW DFT on slabs in VASP 6.6.1, with no zero-point terms. A learned potential proposed the structures, r²SCAN+rVV10 converged them, and any other method is a single point on those. Where 17 saddles from the same search were set against experiments, mostly for small molecules on silicon and metals, r²SCAN+rVV10's energy from the gas was off by 0.38 eV on average (70% of their mean size), and too low in 16. Against seven measured activation energies of eliminations from silanes, halodisilanes and germanes in the gas, r²SCAN+rVV10 with zero-point terms was off by 0.18 eV on average (8%), and missed our mark on the changes between like reactions (0.28 eV off, or about 100% of their mean size). On those molecules ωB97M-V (7%) and CCSD(T) (5%) met our marks. The highest step of one atom's removal didn't predict the measured activation energies of eight whole etches of Si and SiO₂, and missed our mark. Three of those, all by halogens or their atoms, had a stage for which no path to a stable product was found, and the other five were off by 0.8 eV on average (about 80%). These checks, and any counts of repeated searches, are from calculations in our DFT code, another code. The quickest 26 of 28 steps that were searched afresh in both codes had the same sort of outcome, though in one a search found only a part of the path. Their r²SCAN+rVV10 barriers and other energies differed by a mean 0.018 eV (under 2%), and by at most 0.05 eV but for two reaction energies (0.13 and 0.28 eV), whose searches probably found different products. The other 2 weren't compared. RPBE has no dispersion term, so can put a state that dispersion binds, as it does a large adsorbed molecule, far too high. The methods' agreement is therefore also counted without it. A value “on a cluster” is a hybrid's on the slab, corrected to the named method on a cluster that is cut from it, and so isn't independent of that hybrid's."}, {"for": ["FNO"], "about": "Plane-wave PAW DFT on slabs in VASP 6.6.1, with no zero-point terms. A learned potential proposed the structures, r²SCAN+rVV10 converged them, and any other method is a single point on those. Where 17 saddles from the same search were set against experiments, mostly for small molecules on silicon and metals, r²SCAN+rVV10's energy from the gas was off by 0.38 eV on average (70% of their mean size), and too low in 16. Against seven measured activation energies of eliminations from silanes, halodisilanes and germanes in the gas, r²SCAN+rVV10 with zero-point terms was off by 0.18 eV on average (8%), and missed our mark on the changes between like reactions (0.28 eV off, or about 100% of their mean size). On those molecules ωB97M-V (7%) and CCSD(T) (5%) met our marks. The highest step of one atom's removal didn't predict the measured activation energies of eight whole etches of Si and SiO₂, and missed our mark. Three of those, all by halogens or their atoms, had a stage for which no path to a stable product was found, and the other five were off by 0.8 eV on average (about 80%). These checks, and any counts of repeated searches, are from calculations in our DFT code, another code. The quickest 26 of 28 steps that were searched afresh in both codes had the same sort of outcome, though in one a search found only a part of the path. Their r²SCAN+rVV10 barriers and other energies differed by a mean 0.018 eV (under 2%), and by at most 0.05 eV but for two reaction energies (0.13 and 0.28 eV), whose searches probably found different products. The other 2 weren't compared. RPBE has no dispersion term, so can put a state that dispersion binds, as it does a large adsorbed molecule, far too high. The methods' agreement is therefore also counted without it."}], "members": [{"member": "CF₄", "r²SCAN+rVV10": 3.26, "CCSD(T) on a cluster": 3.72, "HSE06-D3(BJ)": 3.63, "rev-vdW-DF2": 3.16, "RPBE": 3.85, "ωB97M-V on a cluster": 3.53}, {"member": "CHF₃", "r²SCAN+rVV10": 2.66, "CCSD(T) on a cluster": 2.99, "HSE06-D3(BJ)": 2.92, "rev-vdW-DF2": 2.56, "RPBE": 3.14, "ωB97M-V on a cluster": 2.84}, {"member": "CH₃F", "r²SCAN+rVV10": 2.58, "CCSD(T) on a cluster": 2.89, "HSE06-D3(BJ)": 2.84, "rev-vdW-DF2": 2.46, "RPBE": 2.94, "ωB97M-V on a cluster": 2.75}, {"member": "COF₂", "r²SCAN+rVV10": 1.79, "CCSD(T) on a cluster": 2.17, "HSE06-D3(BJ)": 2.1, "rev-vdW-DF2": 1.73, "RPBE": 2.45, "ωB97M-V on a cluster": 2.05}, {"member": "ClF₃", "note": "Its own record lists a doubt.", "r²SCAN+rVV10": 0.78, "CCSD(T) on a cluster": 1.07, "HSE06-D3(BJ)": 1.02, "rev-vdW-DF2": 0.77, "RPBE": 1.41, "ωB97M-V on a cluster": 1.04}, {"member": "Cl₂", "note": "Its own record lists a doubt.", "r²SCAN+rVV10": 2.69, "CCSD(T) on a cluster": 3.34, "HSE06-D3(BJ)": 2.99, "rev-vdW-DF2": 2.43, "RPBE": 2.68, "ωB97M-V on a cluster": 3.36}, {"member": "FNO", "note": "Its own record lists a doubt.", "r²SCAN+rVV10": 0.4, "HSE06-D3(BJ)": 0.62, "rev-vdW-DF2": 0.44, "RPBE": 0.98}, {"member": "HCl", "r²SCAN+rVV10": 1.4, "CCSD(T) on a cluster": 1.7, "HSE06-D3(BJ)": 1.47, "rev-vdW-DF2": 1.33, "RPBE": 1.64, "ωB97M-V on a cluster": 1.57}, {"member": "HF", "r²SCAN+rVV10": 1.07, "CCSD(T) on a cluster": 1.28, "HSE06-D3(BJ)": 1.15, "rev-vdW-DF2": 1.01, "RPBE": 1.28, "ωB97M-V on a cluster": 1.16}, {"member": "H₂O", "note": "Its own record lists a doubt.", "r²SCAN+rVV10": 1.14, "CCSD(T) on a cluster": 1.34, "HSE06-D3(BJ)": 1.18, "rev-vdW-DF2": 1.07, "RPBE": 1.35, "ωB97M-V on a cluster": 1.23}, {"member": "NF₃", "note": "Its own record lists a doubt.", "r²SCAN+rVV10": 1.92, "HSE06-D3(BJ)": 2.49, "rev-vdW-DF2": 1.8, "RPBE": 2.19}], "agreement": {"margin": 0.03, "all methods but CCSD(T) on a cluster and RPBE and ωB97M-V on a cluster": {"on_each_member's_sign": {"agree": 11, "disagree": 0}, "on_each_pair's_order": {"agree": 52, "disagree": 1, "too_close_to_tell": 2}}, "all methods": {"on_each_member's_sign": {"agree": 11, "disagree": 0}, "on_each_pair's_order": {"agree": 49, "disagree": 5, "too_close_to_tell": 1}}, "HSE06-D3(BJ) against r²SCAN+rVV10": {"on_each_member's_sign": {"agree": 11, "disagree": 0}, "on_each_pair's_order": {"agree": 53, "disagree": 0, "too_close_to_tell": 2}, "mean_difference": 0.247, "mean_absolute_difference_as_percent_of_the_mean_size": 13.8, "mean_absolute_difference_in_changes_between_members_as_percent_of_their_mean_size": 15.7}, "rev-vdW-DF2 against r²SCAN+rVV10": {"on_each_member's_sign": {"agree": 11, "disagree": 0}, "on_each_pair's_order": {"agree": 53, "disagree": 0, "too_close_to_tell": 2}, "mean_difference": -0.0845, "mean_absolute_difference_as_percent_of_the_mean_size": 5.1, "mean_absolute_difference_in_changes_between_members_as_percent_of_their_mean_size": 7.4}, "RPBE against r²SCAN+rVV10": {"on_each_member's_sign": {"agree": 11, "disagree": 0}, "on_each_pair's_order": {"agree": 50, "disagree": 4, "too_close_to_tell": 1}, "mean_difference": 0.384, "mean_absolute_difference_as_percent_of_the_mean_size": 21.5, "mean_absolute_difference_in_changes_between_members_as_percent_of_their_mean_size": 23.4}, "CCSD(T) on a cluster against r²SCAN+rVV10": {"on_each_member's_sign": {"agree": 9, "disagree": 0}, "on_each_pair's_order": {"agree": 35, "disagree": 0, "too_close_to_tell": 1}, "mean_difference": 0.348, "mean_absolute_difference_as_percent_of_the_mean_size": 18.0, "mean_absolute_difference_in_changes_between_members_as_percent_of_their_mean_size": 14.5}, "ωB97M-V on a cluster against r²SCAN+rVV10": {"on_each_member's_sign": {"agree": 9, "disagree": 0}, "on_each_pair's_order": {"agree": 35, "disagree": 0, "too_close_to_tell": 1}, "mean_difference": 0.24, "mean_absolute_difference_as_percent_of_the_mean_size": 12.4, "mean_absolute_difference_in_changes_between_members_as_percent_of_their_mean_size": 16.5}}}, {"quantity": "the saddle's energy from the gas, in eV", "methods_and_checks": [{"for": ["CF₄", "CHF₃", "CH₃F", "COF₂", "ClF₃", "Cl₂", "HCl", "HF", "H₂O", "NF₃"], "about": "Plane-wave PAW DFT on slabs in VASP 6.6.1, with no zero-point terms. A learned potential proposed the structures, r²SCAN+rVV10 converged them, and any other method is a single point on those. Where 17 saddles from the same search were set against experiments, mostly for small molecules on silicon and metals, r²SCAN+rVV10's energy from the gas was off by 0.38 eV on average (70% of their mean size), and too low in 16. Against seven measured activation energies of eliminations from silanes, halodisilanes and germanes in the gas, r²SCAN+rVV10 with zero-point terms was off by 0.18 eV on average (8%), and missed our mark on the changes between like reactions (0.28 eV off, or about 100% of their mean size). On those molecules ωB97M-V (7%) and CCSD(T) (5%) met our marks. The highest step of one atom's removal didn't predict the measured activation energies of eight whole etches of Si and SiO₂, and missed our mark. Three of those, all by halogens or their atoms, had a stage for which no path to a stable product was found, and the other five were off by 0.8 eV on average (about 80%). These checks, and any counts of repeated searches, are from calculations in our DFT code, another code. The quickest 26 of 28 steps that were searched afresh in both codes had the same sort of outcome, though in one a search found only a part of the path. Their r²SCAN+rVV10 barriers and other energies differed by a mean 0.018 eV (under 2%), and by at most 0.05 eV but for two reaction energies (0.13 and 0.28 eV), whose searches probably found different products. The other 2 weren't compared. RPBE has no dispersion term, so can put a state that dispersion binds, as it does a large adsorbed molecule, far too high. The methods' agreement is therefore also counted without it. A value “on a cluster” is a hybrid's on the slab, corrected to the named method on a cluster that is cut from it, and so isn't independent of that hybrid's."}, {"for": ["FNO"], "about": "Plane-wave PAW DFT on slabs in VASP 6.6.1, with no zero-point terms. A learned potential proposed the structures, r²SCAN+rVV10 converged them, and any other method is a single point on those. Where 17 saddles from the same search were set against experiments, mostly for small molecules on silicon and metals, r²SCAN+rVV10's energy from the gas was off by 0.38 eV on average (70% of their mean size), and too low in 16. Against seven measured activation energies of eliminations from silanes, halodisilanes and germanes in the gas, r²SCAN+rVV10 with zero-point terms was off by 0.18 eV on average (8%), and missed our mark on the changes between like reactions (0.28 eV off, or about 100% of their mean size). On those molecules ωB97M-V (7%) and CCSD(T) (5%) met our marks. The highest step of one atom's removal didn't predict the measured activation energies of eight whole etches of Si and SiO₂, and missed our mark. Three of those, all by halogens or their atoms, had a stage for which no path to a stable product was found, and the other five were off by 0.8 eV on average (about 80%). These checks, and any counts of repeated searches, are from calculations in our DFT code, another code. The quickest 26 of 28 steps that were searched afresh in both codes had the same sort of outcome, though in one a search found only a part of the path. Their r²SCAN+rVV10 barriers and other energies differed by a mean 0.018 eV (under 2%), and by at most 0.05 eV but for two reaction energies (0.13 and 0.28 eV), whose searches probably found different products. The other 2 weren't compared. RPBE has no dispersion term, so can put a state that dispersion binds, as it does a large adsorbed molecule, far too high. The methods' agreement is therefore also counted without it."}], "members": [{"member": "CF₄", "r²SCAN+rVV10": 3.0, "CCSD(T) on a cluster": 3.56, "HSE06-D3(BJ)": 3.49, "rev-vdW-DF2": 2.99, "RPBE": 3.85, "ωB97M-V on a cluster": 3.36}, {"member": "CHF₃", "r²SCAN+rVV10": 2.37, "CCSD(T) on a cluster": 2.8, "HSE06-D3(BJ)": 2.75, "rev-vdW-DF2": 2.36, "RPBE": 3.14, "ωB97M-V on a cluster": 2.63}, {"member": "CH₃F", "r²SCAN+rVV10": 2.28, "CCSD(T) on a cluster": 2.64, "HSE06-D3(BJ)": 2.6, "rev-vdW-DF2": 2.22, "RPBE": 2.94, "ωB97M-V on a cluster": 2.49}, {"member": "COF₂", "r²SCAN+rVV10": 1.49, "CCSD(T) on a cluster": 1.95, "HSE06-D3(BJ)": 1.89, "rev-vdW-DF2": 1.51, "RPBE": 2.45, "ωB97M-V on a cluster": 1.83}, {"member": "ClF₃", "note": "Its own record lists a doubt.", "r²SCAN+rVV10": 0.43, "CCSD(T) on a cluster": 0.8, "HSE06-D3(BJ)": 0.76, "rev-vdW-DF2": 0.51, "RPBE": 1.41, "ωB97M-V on a cluster": 0.77}, {"member": "Cl₂", "note": "Its own record lists a doubt.", "r²SCAN+rVV10": 2.41, "CCSD(T) on a cluster": 3.07, "HSE06-D3(BJ)": 2.72, "rev-vdW-DF2": 2.2, "RPBE": 2.68, "ωB97M-V on a cluster": 3.1}, {"member": "FNO", "note": "Its own record lists a doubt.", "r²SCAN+rVV10": 0.18, "HSE06-D3(BJ)": 0.49, "rev-vdW-DF2": 0.29, "RPBE": 0.98}, {"member": "HCl", "r²SCAN+rVV10": 1.19, "CCSD(T) on a cluster": 1.52, "HSE06-D3(BJ)": 1.27, "rev-vdW-DF2": 1.14, "RPBE": 1.64, "ωB97M-V on a cluster": 1.38}, {"member": "HF", "r²SCAN+rVV10": 0.8, "CCSD(T) on a cluster": 1.13, "HSE06-D3(BJ)": 0.99, "rev-vdW-DF2": 0.82, "RPBE": 1.28, "ωB97M-V on a cluster": 1.0}, {"member": "H₂O", "note": "Its own record lists a doubt.", "r²SCAN+rVV10": 0.82, "CCSD(T) on a cluster": 1.12, "HSE06-D3(BJ)": 0.95, "rev-vdW-DF2": 0.81, "RPBE": 1.35, "ωB97M-V on a cluster": 1.0}, {"member": "NF₃", "note": "Its own record lists a doubt.", "r²SCAN+rVV10": 1.68, "HSE06-D3(BJ)": 2.35, "rev-vdW-DF2": 1.62, "RPBE": 2.19}], "agreement": {"margin": 0.03, "all methods but CCSD(T) on a cluster and RPBE and ωB97M-V on a cluster": {"on_each_member's_sign": {"agree": 11, "disagree": 0}, "on_each_pair's_order": {"agree": 52, "disagree": 1, "too_close_to_tell": 2}}, "all methods": {"on_each_member's_sign": {"agree": 11, "disagree": 0}, "on_each_pair's_order": {"agree": 49, "disagree": 6}}, "HSE06-D3(BJ) against r²SCAN+rVV10": {"on_each_member's_sign": {"agree": 11, "disagree": 0}, "on_each_pair's_order": {"agree": 53, "disagree": 0, "too_close_to_tell": 2}, "mean_difference": 0.328, "mean_absolute_difference_as_percent_of_the_mean_size": 21.7, "mean_absolute_difference_in_changes_between_members_as_percent_of_their_mean_size": 17.2}, "rev-vdW-DF2 against r²SCAN+rVV10": {"on_each_member's_sign": {"agree": 11, "disagree": 0}, "on_each_pair's_order": {"agree": 52, "disagree": 1, "too_close_to_tell": 2}, "mean_difference": -0.0164, "mean_absolute_difference_as_percent_of_the_mean_size": 3.8, "mean_absolute_difference_in_changes_between_members_as_percent_of_their_mean_size": 8.4}, "RPBE against r²SCAN+rVV10": {"on_each_member's_sign": {"agree": 11, "disagree": 0}, "on_each_pair's_order": {"agree": 49, "disagree": 5, "too_close_to_tell": 1}, "mean_difference": 0.66, "mean_absolute_difference_as_percent_of_the_mean_size": 43.6, "mean_absolute_difference_in_changes_between_members_as_percent_of_their_mean_size": 25.0}, "CCSD(T) on a cluster against r²SCAN+rVV10": {"on_each_member's_sign": {"agree": 9, "disagree": 0}, "on_each_pair's_order": {"agree": 35, "disagree": 0, "too_close_to_tell": 1}, "mean_difference": 0.422, "mean_absolute_difference_as_percent_of_the_mean_size": 25.7, "mean_absolute_difference_in_changes_between_members_as_percent_of_their_mean_size": 12.7}, "ωB97M-V on a cluster against r²SCAN+rVV10": {"on_each_member's_sign": {"agree": 9, "disagree": 0}, "on_each_pair's_order": {"agree": 35, "disagree": 0, "too_close_to_tell": 1}, "mean_difference": 0.308, "mean_absolute_difference_as_percent_of_the_mean_size": 18.7, "mean_absolute_difference_in_changes_between_members_as_percent_of_their_mean_size": 15.3}}}, {"quantity": "the adsorption energy, in eV", "methods_and_checks": [{"for": ["CF₄", "CHF₃", "CH₃F", "COF₂", "ClF₃", "Cl₂", "HCl", "HF", "H₂O", "NF₃"], "about": "Plane-wave PAW DFT on slabs in VASP 6.6.1, with no zero-point terms. A learned potential proposed the structures, r²SCAN+rVV10 converged them, and any other method is a single point on those. Where 17 saddles from the same search were set against experiments, mostly for small molecules on silicon and metals, r²SCAN+rVV10's energy from the gas was off by 0.38 eV on average (70% of their mean size), and too low in 16. Against seven measured activation energies of eliminations from silanes, halodisilanes and germanes in the gas, r²SCAN+rVV10 with zero-point terms was off by 0.18 eV on average (8%), and missed our mark on the changes between like reactions (0.28 eV off, or about 100% of their mean size). On those molecules ωB97M-V (7%) and CCSD(T) (5%) met our marks. The highest step of one atom's removal didn't predict the measured activation energies of eight whole etches of Si and SiO₂, and missed our mark. Three of those, all by halogens or their atoms, had a stage for which no path to a stable product was found, and the other five were off by 0.8 eV on average (about 80%). These checks, and any counts of repeated searches, are from calculations in our DFT code, another code. The quickest 26 of 28 steps that were searched afresh in both codes had the same sort of outcome, though in one a search found only a part of the path. Their r²SCAN+rVV10 barriers and other energies differed by a mean 0.018 eV (under 2%), and by at most 0.05 eV but for two reaction energies (0.13 and 0.28 eV), whose searches probably found different products. The other 2 weren't compared. RPBE has no dispersion term, so can put a state that dispersion binds, as it does a large adsorbed molecule, far too high. The methods' agreement is therefore also counted without it. A value “on a cluster” is a hybrid's on the slab, corrected to the named method on a cluster that is cut from it, and so isn't independent of that hybrid's."}, {"for": ["FNO"], "about": "Plane-wave PAW DFT on slabs in VASP 6.6.1, with no zero-point terms. A learned potential proposed the structures, r²SCAN+rVV10 converged them, and any other method is a single point on those. Where 17 saddles from the same search were set against experiments, mostly for small molecules on silicon and metals, r²SCAN+rVV10's energy from the gas was off by 0.38 eV on average (70% of their mean size), and too low in 16. Against seven measured activation energies of eliminations from silanes, halodisilanes and germanes in the gas, r²SCAN+rVV10 with zero-point terms was off by 0.18 eV on average (8%), and missed our mark on the changes between like reactions (0.28 eV off, or about 100% of their mean size). On those molecules ωB97M-V (7%) and CCSD(T) (5%) met our marks. The highest step of one atom's removal didn't predict the measured activation energies of eight whole etches of Si and SiO₂, and missed our mark. Three of those, all by halogens or their atoms, had a stage for which no path to a stable product was found, and the other five were off by 0.8 eV on average (about 80%). These checks, and any counts of repeated searches, are from calculations in our DFT code, another code. The quickest 26 of 28 steps that were searched afresh in both codes had the same sort of outcome, though in one a search found only a part of the path. Their r²SCAN+rVV10 barriers and other energies differed by a mean 0.018 eV (under 2%), and by at most 0.05 eV but for two reaction energies (0.13 and 0.28 eV), whose searches probably found different products. The other 2 weren't compared. RPBE has no dispersion term, so can put a state that dispersion binds, as it does a large adsorbed molecule, far too high. The methods' agreement is therefore also counted without it."}], "members": [{"member": "CF₄", "r²SCAN+rVV10": -0.26, "CCSD(T) on a cluster": -0.16, "HSE06-D3(BJ)": -0.14, "rev-vdW-DF2": -0.17, "RPBE": 0.21, "ωB97M-V on a cluster": -0.17}, {"member": "CHF₃", "r²SCAN+rVV10": -0.29, "CCSD(T) on a cluster": -0.19, "HSE06-D3(BJ)": -0.18, "rev-vdW-DF2": -0.21, "RPBE": 0.17, "ωB97M-V on a cluster": -0.2}, {"member": "CH₃F", "r²SCAN+rVV10": -0.3, "CCSD(T) on a cluster": -0.24, "HSE06-D3(BJ)": -0.23, "rev-vdW-DF2": -0.24, "RPBE": 0.08, "ωB97M-V on a cluster": -0.25}, {"member": "COF₂", "r²SCAN+rVV10": -0.3, "CCSD(T) on a cluster": -0.22, "HSE06-D3(BJ)": -0.21, "rev-vdW-DF2": -0.22, "RPBE": 0.21, "ωB97M-V on a cluster": -0.22}, {"member": "ClF₃", "note": "Its own record lists a doubt.", "r²SCAN+rVV10": -0.35, "CCSD(T) on a cluster": -0.28, "HSE06-D3(BJ)": -0.26, "rev-vdW-DF2": -0.26, "RPBE": 0.11, "ωB97M-V on a cluster": -0.27}, {"member": "Cl₂", "note": "Its own record lists a doubt.", "r²SCAN+rVV10": -0.28, "CCSD(T) on a cluster": -0.26, "HSE06-D3(BJ)": -0.27, "rev-vdW-DF2": -0.23, "RPBE": 0.17, "ωB97M-V on a cluster": -0.26}, {"member": "FNO", "note": "Its own record lists a doubt.", "r²SCAN+rVV10": -0.21, "HSE06-D3(BJ)": -0.13, "rev-vdW-DF2": -0.15, "RPBE": 0.17}, {"member": "HCl", "r²SCAN+rVV10": -0.22, "CCSD(T) on a cluster": -0.18, "HSE06-D3(BJ)": -0.2, "rev-vdW-DF2": -0.19, "RPBE": 0.11, "ωB97M-V on a cluster": -0.19}, {"member": "HF", "r²SCAN+rVV10": -0.27, "CCSD(T) on a cluster": -0.15, "HSE06-D3(BJ)": -0.17, "rev-vdW-DF2": -0.19, "RPBE": 0.09, "ωB97M-V on a cluster": -0.16}, {"member": "H₂O", "note": "Its own record lists a doubt.", "r²SCAN+rVV10": -0.33, "CCSD(T) on a cluster": -0.22, "HSE06-D3(BJ)": -0.23, "rev-vdW-DF2": -0.26, "RPBE": 0.09, "ωB97M-V on a cluster": -0.23}, {"member": "NF₃", "note": "Its own record lists a doubt.", "r²SCAN+rVV10": -0.24, "CCSD(T) on a cluster": -0.14, "HSE06-D3(BJ)": -0.14, "rev-vdW-DF2": -0.17, "RPBE": 0.2, "ωB97M-V on a cluster": -0.15}], "agreement": {"margin": 0.03, "all methods but CCSD(T) on a cluster and RPBE and ωB97M-V on a cluster": {"on_each_member's_sign": {"agree": 11, "disagree": 0}, "on_each_pair's_order": {"agree": 24, "disagree": 2, "too_close_to_tell": 29}}, "all methods": {"on_each_member's_sign": {"agree": 0, "disagree": 11}, "on_each_pair's_order": {"agree": 12, "disagree": 11, "too_close_to_tell": 32}}, "HSE06-D3(BJ) against r²SCAN+rVV10": {"on_each_member's_sign": {"agree": 11, "disagree": 0}, "on_each_pair's_order": {"agree": 24, "disagree": 2, "too_close_to_tell": 29}, "mean_difference": 0.0809, "mean_absolute_difference_as_percent_of_the_mean_size": 29.2, "mean_absolute_difference_in_changes_between_members_as_percent_of_their_mean_size": 73.9}, "rev-vdW-DF2 against r²SCAN+rVV10": {"on_each_member's_sign": {"agree": 11, "disagree": 0}, "on_each_pair's_order": {"agree": 26, "disagree": 0, "too_close_to_tell": 29}, "mean_difference": 0.0691, "mean_absolute_difference_as_percent_of_the_mean_size": 24.9, "mean_absolute_difference_in_changes_between_members_as_percent_of_their_mean_size": 40.1}, "RPBE against r²SCAN+rVV10": {"on_each_member's_sign": {"agree": 0, "disagree": 11}, "on_each_pair's_order": {"agree": 15, "disagree": 6, "too_close_to_tell": 34}, "mean_difference": 0.424, "mean_absolute_difference_as_percent_of_the_mean_size": 152.8, "mean_absolute_difference_in_changes_between_members_as_percent_of_their_mean_size": 124.6}, "CCSD(T) on a cluster against r²SCAN+rVV10": {"on_each_member's_sign": {"agree": 10, "disagree": 0}, "on_each_pair's_order": {"agree": 20, "disagree": 1, "too_close_to_tell": 24}, "mean_difference": 0.08, "mean_absolute_difference_as_percent_of_the_mean_size": 28.2, "mean_absolute_difference_in_changes_between_members_as_percent_of_their_mean_size": 81.0}, "ωB97M-V on a cluster against r²SCAN+rVV10": {"on_each_member's_sign": {"agree": 10, "disagree": 0}, "on_each_pair's_order": {"agree": 18, "disagree": 0, "too_close_to_tell": 27}, "mean_difference": 0.074, "mean_absolute_difference_as_percent_of_the_mean_size": 26.1, "mean_absolute_difference_in_changes_between_members_as_percent_of_their_mean_size": 73.3}}}, {"quantity": "the reaction energy, in eV", "methods_and_checks": [{"for": ["CF₄", "CHF₃", "CH₃F", "COF₂", "ClF₃", "Cl₂", "HCl", "HF", "H₂O", "NF₃"], "about": "Plane-wave PAW DFT on slabs in VASP 6.6.1, with no zero-point terms. A learned potential proposed the structures, r²SCAN+rVV10 converged them, and any other method is a single point on those. Where 17 saddles from the same search were set against experiments, mostly for small molecules on silicon and metals, r²SCAN+rVV10's energy from the gas was off by 0.38 eV on average (70% of their mean size), and too low in 16. Against seven measured activation energies of eliminations from silanes, halodisilanes and germanes in the gas, r²SCAN+rVV10 with zero-point terms was off by 0.18 eV on average (8%), and missed our mark on the changes between like reactions (0.28 eV off, or about 100% of their mean size). On those molecules ωB97M-V (7%) and CCSD(T) (5%) met our marks. The highest step of one atom's removal didn't predict the measured activation energies of eight whole etches of Si and SiO₂, and missed our mark. Three of those, all by halogens or their atoms, had a stage for which no path to a stable product was found, and the other five were off by 0.8 eV on average (about 80%). These checks, and any counts of repeated searches, are from calculations in our DFT code, another code. The quickest 26 of 28 steps that were searched afresh in both codes had the same sort of outcome, though in one a search found only a part of the path. Their r²SCAN+rVV10 barriers and other energies differed by a mean 0.018 eV (under 2%), and by at most 0.05 eV but for two reaction energies (0.13 and 0.28 eV), whose searches probably found different products. The other 2 weren't compared. RPBE has no dispersion term, so can put a state that dispersion binds, as it does a large adsorbed molecule, far too high. The methods' agreement is therefore also counted without it. A value “on a cluster” is a hybrid's on the slab, corrected to the named method on a cluster that is cut from it, and so isn't independent of that hybrid's."}, {"for": ["FNO"], "about": "Plane-wave PAW DFT on slabs in VASP 6.6.1, with no zero-point terms. A learned potential proposed the structures, r²SCAN+rVV10 converged them, and any other method is a single point on those. Where 17 saddles from the same search were set against experiments, mostly for small molecules on silicon and metals, r²SCAN+rVV10's energy from the gas was off by 0.38 eV on average (70% of their mean size), and too low in 16. Against seven measured activation energies of eliminations from silanes, halodisilanes and germanes in the gas, r²SCAN+rVV10 with zero-point terms was off by 0.18 eV on average (8%), and missed our mark on the changes between like reactions (0.28 eV off, or about 100% of their mean size). On those molecules ωB97M-V (7%) and CCSD(T) (5%) met our marks. The highest step of one atom's removal didn't predict the measured activation energies of eight whole etches of Si and SiO₂, and missed our mark. Three of those, all by halogens or their atoms, had a stage for which no path to a stable product was found, and the other five were off by 0.8 eV on average (about 80%). These checks, and any counts of repeated searches, are from calculations in our DFT code, another code. The quickest 26 of 28 steps that were searched afresh in both codes had the same sort of outcome, though in one a search found only a part of the path. Their r²SCAN+rVV10 barriers and other energies differed by a mean 0.018 eV (under 2%), and by at most 0.05 eV but for two reaction energies (0.13 and 0.28 eV), whose searches probably found different products. The other 2 weren't compared. RPBE has no dispersion term, so can put a state that dispersion binds, as it does a large adsorbed molecule, far too high. The methods' agreement is therefore also counted without it."}], "members": [{"member": "CF₄", "note": "It's to the lowest product found, which is at another bond or site than the path. The path's own is +0.44 eV in r²SCAN+rVV10.", "r²SCAN+rVV10": -0.12, "HSE06-D3(BJ)": 0.22, "rev-vdW-DF2": 0.06, "RPBE": 0.95}, {"member": "CHF₃", "note": "It's to the lowest product found, which is at another bond or site than the path. The path's own is +0.02 eV in r²SCAN+rVV10.", "r²SCAN+rVV10": -0.26, "HSE06-D3(BJ)": 0.0, "rev-vdW-DF2": -0.11, "RPBE": 0.65}, {"member": "CH₃F", "note": "It's to the lowest product found, which is at another bond or site than the path. The path's own is -0.38 eV in r²SCAN+rVV10.", "r²SCAN+rVV10": -0.49, "HSE06-D3(BJ)": -0.34, "rev-vdW-DF2": -0.41, "RPBE": 0.18}, {"member": "COF₂", "note": "It's to the lowest product found, which is at another bond or site than the path. The path's own is -0.30 eV in r²SCAN+rVV10.", "r²SCAN+rVV10": -0.51, "HSE06-D3(BJ)": -0.28, "rev-vdW-DF2": -0.38, "RPBE": 0.31}, {"member": "ClF₃", "note": "Its own record lists a doubt. It's to the lowest product found, which is at another bond or site than the path. The path's own is -0.37 eV in r²SCAN+rVV10.", "r²SCAN+rVV10": -0.81, "HSE06-D3(BJ)": -0.5, "rev-vdW-DF2": -0.62, "RPBE": 0.29}, {"member": "Cl₂", "note": "Its own record lists a doubt. It's to the lowest product found. The path's own is +0.99 eV in r²SCAN+rVV10.", "r²SCAN+rVV10": 0.94, "HSE06-D3(BJ)": 1.06, "rev-vdW-DF2": 0.95, "RPBE": 1.52}, {"member": "FNO", "note": "Its own record lists a doubt. It's to the lowest product found, which is at another bond or site than the path. The path's own is -0.16 eV in r²SCAN+rVV10.", "r²SCAN+rVV10": -0.39, "HSE06-D3(BJ)": -0.2, "rev-vdW-DF2": -0.28, "RPBE": 0.26}, {"member": "HCl", "note": "It's to the lowest product found, which is at another bond or site than the path. The path's own is +0.32 eV in r²SCAN+rVV10.", "r²SCAN+rVV10": -0.02, "HSE06-D3(BJ)": 0.0, "rev-vdW-DF2": -0.02, "RPBE": 0.19}, {"member": "HF", "note": "It's to the lowest product found, which is at another bond or site than the path. The path's own is -0.28 eV in r²SCAN+rVV10.", "r²SCAN+rVV10": -0.52, "HSE06-D3(BJ)": -0.41, "rev-vdW-DF2": -0.46, "RPBE": -0.29}, {"member": "H₂O", "note": "Its own record lists a doubt. It's to the lowest product found, which is at another bond or site than the path. The path's own is -0.08 eV in r²SCAN+rVV10.", "r²SCAN+rVV10": -0.32, "HSE06-D3(BJ)": -0.26, "rev-vdW-DF2": -0.28, "RPBE": -0.02}, {"member": "NF₃", "note": "Its own record lists a doubt. It's to the lowest product found, which is at another bond or site than the path. The path's own is +0.13 eV in r²SCAN+rVV10.", "r²SCAN+rVV10": -0.66, "HSE06-D3(BJ)": -0.41, "rev-vdW-DF2": -0.52, "RPBE": 0.19}], "agreement": {"margin": 0.03, "all methods but RPBE": {"on_each_member's_sign": {"agree": 8, "disagree": 1, "too_close_to_tell": 2}, "on_each_pair's_order": {"agree": 47, "disagree": 2, "too_close_to_tell": 6}}, "all methods": {"on_each_member's_sign": {"agree": 2, "disagree": 7, "too_close_to_tell": 2}, "on_each_pair's_order": {"agree": 32, "disagree": 15, "too_close_to_tell": 8}}, "HSE06-D3(BJ) against r²SCAN+rVV10": {"on_each_member's_sign": {"agree": 8, "disagree": 1, "too_close_to_tell": 2}, "on_each_pair's_order": {"agree": 47, "disagree": 2, "too_close_to_tell": 6}, "mean_difference": 0.185, "mean_absolute_difference_as_percent_of_the_mean_size": 40.5, "mean_absolute_difference_in_changes_between_members_as_percent_of_their_mean_size": 25.7}, "rev-vdW-DF2 against r²SCAN+rVV10": {"on_each_member's_sign": {"agree": 9, "disagree": 1, "too_close_to_tell": 1}, "on_each_pair's_order": {"agree": 50, "disagree": 1, "too_close_to_tell": 4}, "mean_difference": 0.0991, "mean_absolute_difference_as_percent_of_the_mean_size": 21.6, "mean_absolute_difference_in_changes_between_members_as_percent_of_their_mean_size": 16.5}, "RPBE against r²SCAN+rVV10": {"on_each_member's_sign": {"agree": 2, "disagree": 7, "too_close_to_tell": 2}, "on_each_pair's_order": {"agree": 32, "disagree": 15, "too_close_to_tell": 8}, "mean_difference": 0.672, "mean_absolute_difference_as_percent_of_the_mean_size": 146.6, "mean_absolute_difference_in_changes_between_members_as_percent_of_their_mean_size": 78.5}}}]}